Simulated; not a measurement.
{"formula": "AlSiSe3", "space_group": "P-31m", "property": "point defect", "of": {"defect": "Si vacancy"}, "method": {"name": "HSE06 supercell at one k-point, with the atoms held where r²SCAN+rVV10 left them after a search in PBEsol, and corrected for its size", "program": "VASP 6.6.1, with our DFT code for the band gap and the permittivities, and pydefect 0.10.1 for the correction"}, "notes": ["Charges from +2 to −2 were calculated, in a supercell of 60 atoms whose images lie 10.9 Å apart. There, at one mean-value k-point, away from Γ, VASP relaxed 14 defect structures with PBEsol, and then, with r²SCAN+rVV10, the best at each charge that the defect held. A relaxation stops, often at its first step in the second functional, once it is predicted to gain under 4 meV more in the first or 8 meV in the second, and that gain is counted. One that runs out of steps may have up to 50 meV left. The size correction (after Kumagai and Oba) uses a static permittivity of 5.2 to 13.8 by axis.", "Only the nearest neighbours are listed, so longer bonds may be left out.", "The remaining notes are on the crystal's structure and ground state.", "The gap in r²SCAN+rVV10 is typically 20 to 30% too narrow, by our tests."], "caution": "Some of these results are doubtful; see the notes after them.", "structure": {"cell": {"a": 6.278, "c": 6.681}, "sites": [["Al", "2c", "1/3", "2/3", 0], ["Si", "2e", 0, 0, 0.1672], ["Se", "6k", 0.3541, 0, 0.2447]], "relaxed_in": "r²SCAN+rVV10", "starting_structure": "a calculated one, made by putting other elements into a structure from the Materials Project or the Crystallography Open Database and relaxing it with the learned potential PET-OMat"}, "values": {"host_band_gap_eV": 2.51, "stable_charges": [0, -2], "further_charges_may_be_stable": true, "transition_levels": [{"charges": "0/-2", "above_valence_band_eV": 1.28, "below_conduction_band_eV": 1.23}]}, "ground_state": {"method": "r²SCAN+rVV10", "program": "our DFT code", "energy_above_hull_meV_per_atom": 1, "magnetic_order": "none"}, "notes_on_the_results": {"notes": ["VASP then ran HSE06 on three of the defect's structures and on the perfect cell, with the atoms held. Those are the states that were stable in r²SCAN or might become so, and the hybrid hasn't tested any other charge. The valence-band top is the perfect cell's highest level, moved by r²SCAN's step from its k-point to the true top, and the gap of 2.5 eV is HSE06's by our DFT code.", "As the Fermi level rises through the gap, the defect's charge goes from 0 to −2. (0/−2) lies 1.28 eV above the valence-band top and 1.23 eV below the conduction-band bottom. It takes more than one electron at once (negative U), and there the charge −1 lies 0.12 eV higher. No positive state was found to be stable in the gap.", "Counting from the valence-band top, the study from r²SCAN+rVV10's energies, in the same gap, has (0/−2) at 1.25 eV.", "At a charge of 0, its nearest Si (at first 2.23 Å away) moves about 0.4 Å inwards, and its 3 nearest Se (at first 2.28 Å away) move by up to 0.6 Å outwards and 0.5 Å inwards, and 4 atoms have between them formed 1 Se–Si bond of 2.28 Å and 1 Se–Se bond of 2.73 Å. At a charge of −2, one Si atom nearby moves 1.1 Å, to lie between two empty sites, and then has 6 Se at 2.47 to 2.52 Å.", "The study in r²SCAN has these doubts, which the hybrid hasn't tested. Two or more of the vacancy's holes can bond the anions around it in many ways, and the search began from few of those. In our tests on cations' vacancies a wider one lowered some states by over 1 eV, and changed the stable charges of 25 of 38, mostly by adding a positive one low in the gap. So at the charges that hold that many holes the energy may be too high, and a stable charge or a level may be missing or wrong.", "HSE06 often makes so wide a gap too narrow, by a few tenths of an eV or, in the widest, by over 2 eV, so levels may lie further from one edge or both than is given, and one just inside the true gap may be missed."], "on_the_method": {"known_error": "This sort of defect wasn't checked systematically, but donors' levels deeper than 0.1 eV were 0.3 eV from measured ones on average, and anion vacancies' 0.5 eV."}}, "run_times": {"this_property": ["Our DFT code, r²SCAN single point, 2 runs (10 atoms): 6 s (4×4×4 k-mesh) and 8 s (192 k-points) on 4 vCPUs.", "Our DFT code, r²SCAN single point with band energies, 3 runs (10 atoms, 4×4×4 k-mesh): from 7 s (bands at 36 k-points) to 23 s (bands at 54 k-points) on 4 vCPUs, summing to 46 s.", "Our DFT code, HSE06 single point with band energies (10 atoms, 4×4×4 k-mesh, bands at 3 k-points): 48 s on 16 vCPUs (AMD EPYC).", "Our DFT code, r²SCAN single point with band energies (10 atoms, 96 k-points, bands at 4 k-points): 12 s on 4 vCPUs (Intel Xeon).", "Our DFT code, r²SCAN DFPT Γ-point phonons, permittivity and Born charges with their ground state (10 atoms, 81 k-points, 375-point k-mesh for the density and further k-points of its own for the field's response): 44 s on 16 vCPUs (AMD EPYC).", "pydefect, finite-size charge corrections, 17 runs: 2 to 3 s each on 4 vCPUs (AMD EPYC), summing to 47 s.", "Its runs, timed or not, include those on the perfect crystal, and the semilocal search for the defect's structures."]}}